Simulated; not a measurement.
{"material": "ScSb on 6H-SiC(000-1)", "family": "contacts to silicon carbide", "design": {"semiconductor": "6H-SiC", "face": "(000-1)", "contact": "ScSb"}, "name": "ScSb on 6H-SiC(000-1)", "semiconductor": "6H-SiC", "semiconductor_face": "(000-1)", "contact": "ScSb", "contact_structure": "relaxed from COD 1527139", "contact_space_group": "Fm-3m", "spin": "none, so any magnetic order is left out", "terminating_element": null, "segregated_element": null, "method": "Periodic cells of alternating semiconductor and contact, each with two interfaces and its own orientation of the contact, which takes the strain. The learned potential PET-MAD chose each cell's endings and arrangement. Our DFT code then relaxed all but the semiconductor's middle in r²SCAN (PAW, 480 eV). A barrier joins r²SCAN's Fermi level to the bulk's HSE06 band edges through the electrostatic potential in that middle, with spin–orbit coupling in the valence edge. It is the named face's, and the interface energy is the mean of that face's and the opposite one's. The interface energy is against the bulk semiconductor and the strained contact, whose strain energy is the learned potential's, at the chemical potentials given, which are in the middle of any range that is left free, and against the pure element for any added atoms. That with no reservoir has each cell at the potentials that favour it least, of those that the two crystals allow. A relaxation has settled once its forces are under 0.12 eV/Å and the next step promises under 0.03 eV, or once they are under 0.35 eV/Å and two steps have gained under 0.03 eV.", "check_against_measurements": {"summary": "This method failed its comparison with measurements on such contacts. Against 8 published barriers of cleanly laid or reacted contacts on bare 6H-SiC, it was 0.39 eV off (root mean square), and 0.18 eV too high on average. Seven more, on oxygen-covered 3C-SiC, were 0.71 eV too low. Over all 15, the difference between two contacts was 0.51 eV off, which is worse than the 0.41 eV of predicting none, and had the right sign in only 12 of 23 pairs that differ by 0.2 eV or more. Most compounds, and interface energies, are unchecked. The calculated gaps are 0.11 to 0.14 eV under the measured ones in Hara's thesis (Kyoto University). So these values are this method's, and aren't known to be a real contact's.", "properties": {}}, "notes": ["with one cell, the barrier is that of the arrangement found, and another search could give a different one", "on this polar face the barrier is rough, as the potential's slope in the semiconductor's middle is followed in a straight line to the face", "every interface is clean and at 0 K; the search lets the outer 3 to 4 Å of each crystal mix, which for a reactive metal can take up most or all of the contact, as that may be only 11 Å thick", "the search is short and can miss the lowest arrangement, and the barriers have no image lowering or band bending", "the k-mesh is shifted to leave out the zone's centre, so states at a band's very edge aren't sampled; a negative barrier means that the Fermi level lies in the band, and its size is rough", "VASP supplied the band edges' small steps from the k-mesh to the true extrema, and the spin–orbit shift", "the search could add or remove outer atoms, so the element that meets the contact needn't be the one that usually ends this face"], "electron_barrier_eV": 0.66, "hole_barrier_eV": 2.25, "hse06_band_gap_eV": 2.91, "interface_energy_J_per_m2": 2.12, "interface_energy_with_no_reservoir_J_per_m2": 3.02, "values_are": "means over the cells", "cells_without_a_result": 0, "barrier_standard_error_eV": 0.27, "barrier_standard_error_is": "from the 0.27 eV by which such a contact's cells usually scatter", "chemical_potentials_against_the_elements_eV": {"Si": -0.36, "C": -0.36, "Sc": -1.14, "Sb": -1.14}, "cells": [{"contact_face": "(111)", "contact_strains_percent": [-2.1, -2.1], "area_angstrom2": 57.4, "formula": "C58Sb16Sc21Si56", "electron_barrier_eV": 0.66, "hole_barrier_eV": 2.25, "interface_energy_J_per_m2": 2.12, "rough_electron_barrier_at_the_opposite_face_eV": 1.74, "depth_of_the_deepest_atom_whose_bonding_differs_from_the_bulks_angstrom": 5.1, "k_mesh": [4, 4, 1], "largest_force_eV_per_angstrom": 0.086, "relaxation_settled": true, "thickest_mixed_layer_angstrom": 0.0, "contact_atoms": 37, "contact_atoms_over_3.6_angstrom_from_the_semiconductors": 27, "structure_from_the_learned_potential": {"lattice_angstrom": [[6.153, 5.329, 0.0], [-7.692, 2.664, 0.0], [2.5, 0.126, 36.811]], "species": ["Sb", "Sb", "Sb", "Sb", "Sc", "Sc", "Sc", "Sc", "C", "C", "Si", "C", "Si", "Si", "C", "C", "Si", "C", "C", "C", "Si", "Si", "C", "Si", "Si", "Si", "Si", "Si", "Si", "Si", "Si", "C", "C", "C", "C", "C", "C", "C", "Si", "Si", "Si", "Si", "Si", "Si", "Si", "C", "C", "C", "C", "C", "C", "C", "Si", "Si", "Si", "Si", "Si", "Si", "Si", "C", "C", "C", "C", "C", "C", "C", "Si", "Si", "Si", "Si", "Si", "Si", "Si", "C", "C", "C", "C", "C", "C", "C", "Si", "Si", "Si", "Si", "Si", "Si", "Si", "C", "C", "C", "C", "C", "C", "C", "Si", "Si", "Si", "Si", "Si", "Si", "Si", "C", "C", "C", "C", "C", "C", "C", "Si", "Si", "Si", "Si", "Si", "Si", "Si", "C", "C", "C", "C", "C", "C", "C", "Sc", "Sc", "Sc", "Sc", "Sc", "Sb", "Sb", "Sb", "Sb", "Sc", "Sc", "Sc", "Sc", "Sb", "Sb", "Sb", "Sb", "Sc", "Sc", "Sc", "Sc", "Sb", "Sb", "Sb", "Sb", "Sc", "Sc", "Sc", "Sc"], "cartesian_positions_angstrom": [[-1.028, 3.468, -12.854], [-4.91, 4.788, -12.347], [2.112, 5.988, -12.367], [-1.524, 7.469, -12.248], [-1.655, 1.434, -10.888], [0.797, 3.774, -10.725], [-2.566, 5.205, -10.757], [-4.696, 2.59, -10.385], [-1.252, 3.538, -9.882], [-2.646, 3.131, -9.879], [2.897, 3.737, -8.311], [1.324, 2.848, -8.658], [-3.162, 3.601, -8.119], [-0.34, 3.641, -8.17], [-3.231, 5.51, -8.539], [-4.758, 2.862, -7.371], [-6.309, 4.016, -7.466], [2.892, 5.37, -7.358], [-0.2, 5.357, -7.292], [-0.124, 0.097, -7.187], [-1.923, 6.193, -7.41], [1.301, 6.306, -8.016], [-1.671, 2.708, -7.25], [-1.646, 0.923, -7.987], [-4.618, 2.69, -5.395], [-2.983, 5.405, -5.341], [-1.566, 2.674, -5.38], [-0.001, 5.318, -5.373], [-0.036, 0.029, -5.288], [1.528, 2.566, -5.363], [3.038, 5.319, -5.429], [-6.152, 3.504, -4.667], [3.074, 3.541, -4.79], [-3.083, 3.587, -4.75], [-1.48, 6.251, -4.65], [-1.587, 0.893, -4.722], [0.003, 3.534, -4.752], [1.536, 6.226, -4.772], [-6.153, 3.553, -2.831], [3.077, 3.553, -2.831], [-3.077, 3.553, -2.831], [-1.538, 6.217, -2.831], [-1.538, 0.888, -2.831], [0.0, 3.553, -2.831], [1.538, 6.217, -2.831], [0.0, 1.776, -2.204], [1.538, 4.441, -2.204], [-4.615, 4.441, -2.204], [4.615, 4.441, -2.204], [-3.077, 1.776, -2.204], [-1.538, 4.441, -2.204], [0.0, 7.105, -2.204], [0.0, 1.776, -0.317], [1.538, 4.441, -0.317], [-4.615, 4.441, -0.317], [4.615, 4.441, -0.317], [-3.077, 1.776, -0.317], [-1.538, 4.441, -0.317], [0.0, 7.105, -0.317], [-4.615, 2.664, 0.307], [-3.077, 5.329, 0.307], [-1.538, 2.664, 0.307], [0.0, 5.329, 0.307], [0.0, 0.0, 0.307], [1.538, 2.664, 0.307], [3.077, 5.329, 0.307], [-4.615, 2.664, 2.2], [-3.077, 5.329, 2.2], [-1.538, 2.664, 2.2], [0.0, 5.329, 2.2], [0.0, 0.0, 2.2], [1.538, 2.664, 2.2], [3.077, 5.329, 2.2], [0.0, 1.776, 2.831], [1.538, 4.441, 2.831], [-4.615, 4.441, 2.831], [4.615, 4.441, 2.831], [-3.077, 1.776, 2.831], [-1.538, 4.441, 2.831], [0.0, 7.105, 2.831], [-0.002, 1.772, 4.716], [1.539, 4.436, 4.716], [-4.615, 4.439, 4.719], [4.614, 4.442, 4.716], [-3.074, 1.773, 4.716], [-1.541, 4.44, 4.716], [0.002, 7.105, 4.716], [-6.156, 3.553, 5.351], [3.08, 3.552, 5.351], [-3.077, 3.547, 5.351], [-1.54, 6.22, 5.343], [-1.538, 0.886, 5.359], [-0.004, 3.546, 5.343], [1.544, 6.213, 5.343], [1.548, 6.215, 7.218], [-1.545, 6.222, 7.217], [-0.005, 3.54, 7.217], [3.088, 3.549, 7.232], [-6.16, 3.559, 7.231], [-3.083, 3.539, 7.231], [-1.539, 0.885, 7.245], [-0.001, 5.325, 7.804], [-4.635, 2.657, 7.854], [-3.063, 5.31, 7.854], [1.544, 2.68, 7.854], [3.082, 5.323, 7.879], [-1.544, 2.657, 7.88], [-0.001, 0.003, 7.88], [0.001, 5.325, 9.643], [-3.014, 5.261, 9.743], [-4.701, 2.64, 9.744], [1.565, 2.748, 9.744], [3.063, 5.282, 9.777], [-1.568, 2.696, 9.778], [-7.645, 2.67, 9.778], [-0.019, 3.595, 10.424], [-1.489, 6.209, 10.423], [1.511, 6.174, 10.423], [3.173, 3.513, 10.422], [-3.154, 3.486, 10.425], [-6.168, 3.649, 10.425], [-1.537, 0.885, 10.497], [4.694, 4.33, 11.998], [-3.211, 1.756, 12.0], [0.059, 1.906, 11.996], [-4.608, 4.436, 12.025], [-0.0, 5.342, 12.168], [-2.288, 4.745, 13.81], [1.665, 3.644, 13.796], [-5.496, 2.281, 13.819], [-1.524, 0.89, 14.16], [3.874, 3.897, 15.697], [0.02, 5.322, 15.664], [0.86, 1.425, 15.696], [-3.156, 2.696, 15.709], [-1.51, 7.125, 17.34], [2.317, 5.755, 17.382], [-4.604, 4.441, 17.464], [-0.772, 3.124, 17.391], [1.543, 3.573, 19.174], [-2.262, 4.942, 19.147], [-1.51, 0.864, 19.13], [-5.414, 2.185, 19.15], [3.895, 4.012, 20.907], [-0.002, 5.329, 20.921], [0.762, 1.324, 20.89], [-3.082, 2.68, 20.798], [-0.907, 3.073, 22.612], [-4.577, 4.385, 22.606], [2.35, 5.878, 22.596], [-1.445, 7.114, 22.721]]}, "structure_relaxed_in_r2scan": {"lattice_angstrom": [[6.153, 5.329, 0.0], [-7.692, 2.664, 0.0], [2.451, 0.142, 36.813]], "species": ["Sb", "Sb", "Sb", "Sb", "Sc", "Sc", "Sc", "Sc", "C", "C", "Si", "C", "Si", "Si", "C", "C", "Si", "C", "C", "C", "Si", "Si", "C", "Si", "Si", "Si", "Si", "Si", "Si", "Si", "Si", "C", "C", "C", "C", "C", "C", "C", "Si", "Si", "Si", "Si", "Si", "Si", "Si", "C", "C", "C", "C", "C", "C", "C", "Si", "Si", "Si", "Si", "Si", "Si", "Si", "C", "C", "C", "C", "C", "C", "C", "Si", "Si", "Si", "Si", "Si", "Si", "Si", "C", "C", "C", "C", "C", "C", "C", "Si", "Si", "Si", "Si", "Si", "Si", "Si", "C", "C", "C", "C", "C", "C", "C", "Si", "Si", "Si", "Si", "Si", "Si", "Si", "C", "C", "C", "C", "C", "C", "C", "Si", "Si", "Si", "Si", "Si", "Si", "Si", "C", "C", "C", "C", "C", "C", "C", "Sc", "Sc", "Sc", "Sc", "Sc", "Sb", "Sb", "Sb", "Sb", "Sc", "Sc", "Sc", "Sc", "Sb", "Sb", "Sb", "Sb", "Sc", "Sc", "Sc", "Sc", "Sb", "Sb", "Sb", "Sb", "Sc", "Sc", "Sc", "Sc"], "cartesian_positions_angstrom": [[-0.996, 3.436, -12.861], [-4.897, 4.798, -12.341], [2.18, 5.956, -12.37], [-1.52, 7.439, -12.231], [-1.606, 1.444, -10.793], [0.758, 3.817, -10.686], [-2.557, 5.157, -10.723], [-4.681, 2.541, -10.413], [-1.261, 3.559, -9.855], [-2.683, 3.106, -9.858], [2.869, 3.677, -8.198], [1.304, 2.836, -8.658], [-3.184, 3.582, -8.098], [-0.355, 3.654, -8.145], [-3.263, 5.502, -8.47], [-4.77, 2.86, -7.354], [-6.317, 4.004, -7.458], [2.883, 5.353, -7.366], [-0.21, 5.356, -7.283], [-0.128, 0.102, -7.206], [-1.913, 6.199, -7.394], [1.29, 6.295, -8.037], [-1.685, 2.714, -7.241], [-1.668, 0.927, -8.029], [-4.628, 2.688, -5.386], [-2.986, 5.4, -5.324], [-1.57, 2.674, -5.377], [-0.004, 5.32, -5.37], [-0.031, 0.029, -5.294], [1.523, 2.57, -5.348], [3.036, 5.315, -5.435], [-6.155, 3.507, -4.655], [3.075, 3.543, -4.774], [-3.088, 3.578, -4.739], [-1.48, 6.251, -4.641], [-1.583, 0.89, -4.725], [-0.006, 3.54, -4.74], [1.538, 6.226, -4.768], [-6.153, 3.553, -2.831], [3.077, 3.553, -2.831], [-3.077, 3.553, -2.831], [-1.538, 6.217, -2.831], [-1.538, 0.888, -2.831], [0.0, 3.553, -2.831], [1.538, 6.217, -2.831], [0.0, 1.776, -2.204], [1.538, 4.441, -2.204], [-4.615, 4.441, -2.204], [4.615, 4.441, -2.204], [-3.077, 1.776, -2.204], [-1.538, 4.441, -2.204], [0.0, 7.105, -2.204], [0.0, 1.776, -0.317], [1.538, 4.441, -0.317], [-4.615, 4.441, -0.317], [4.615, 4.441, -0.317], [-3.077, 1.776, -0.317], [-1.538, 4.441, -0.317], [0.0, 7.105, -0.317], [-4.615, 2.664, 0.307], [-3.077, 5.329, 0.307], [-1.538, 2.664, 0.307], [0.0, 5.329, 0.307], [0.0, 0.0, 0.307], [1.538, 2.664, 0.307], [3.077, 5.329, 0.307], [-4.615, 2.664, 2.2], [-3.077, 5.329, 2.2], [-1.538, 2.664, 2.2], [0.0, 5.329, 2.2], [0.0, 0.0, 2.2], [1.538, 2.664, 2.2], [3.077, 5.329, 2.2], [0.0, 1.776, 2.831], [1.538, 4.441, 2.831], [-4.615, 4.441, 2.831], [4.615, 4.441, 2.831], [-3.077, 1.776, 2.831], [-1.538, 4.441, 2.831], [0.0, 7.105, 2.831], [-0.002, 1.776, 4.714], [1.54, 4.439, 4.714], [-4.614, 4.441, 4.717], [4.616, 4.444, 4.714], [-3.074, 1.775, 4.714], [-1.54, 4.442, 4.714], [0.002, 7.107, 4.714], [-6.156, 3.555, 5.348], [3.081, 3.554, 5.349], [-3.077, 3.549, 5.349], [-1.538, 6.222, 5.344], [-1.538, 0.888, 5.356], [-0.003, 3.55, 5.344], [1.543, 6.215, 5.344], [1.546, 6.216, 7.224], [-1.541, 6.225, 7.224], [-0.004, 3.546, 7.223], [3.088, 3.554, 7.233], [-6.159, 3.561, 7.232], [-3.079, 3.543, 7.234], [-1.537, 0.888, 7.247], [0.0, 5.328, 7.818], [-4.631, 2.661, 7.851], [-3.064, 5.317, 7.852], [1.545, 2.681, 7.851], [3.084, 5.327, 7.88], [-1.542, 2.659, 7.88], [0.0, 0.007, 7.879], [-0.001, 5.326, 9.669], [-3.025, 5.274, 9.743], [-4.68, 2.647, 9.741], [1.556, 2.731, 9.74], [3.06, 5.295, 9.784], [-1.559, 2.693, 9.784], [-7.654, 2.666, 9.782], [-0.011, 3.587, 10.416], [-1.499, 6.213, 10.416], [1.512, 6.189, 10.415], [3.155, 3.518, 10.419], [-3.138, 3.501, 10.413], [-6.162, 3.635, 10.418], [-1.532, 0.887, 10.487], [4.665, 4.334, 12.0], [-3.22, 1.75, 12.011], [0.062, 1.904, 12.01], [-4.61, 4.419, 12.021], [-0.005, 5.351, 12.215], [-2.305, 4.784, 13.857], [1.642, 3.621, 13.833], [-5.459, 2.275, 13.873], [-1.529, 0.897, 14.169], [3.854, 3.93, 15.732], [0.004, 5.32, 15.693], [0.837, 1.394, 15.729], [-3.137, 2.696, 15.747], [-1.524, 7.12, 17.38], [2.306, 5.758, 17.413], [-4.612, 4.441, 17.486], [-0.769, 3.127, 17.42], [1.542, 3.565, 19.194], [-2.278, 4.928, 19.175], [-1.525, 0.87, 19.159], [-5.421, 2.204, 19.171], [3.879, 4.013, 20.918], [-0.004, 5.324, 20.921], [0.744, 1.321, 20.91], [-3.098, 2.674, 20.816], [-0.923, 3.094, 22.635], [-4.597, 4.387, 22.623], [2.337, 5.866, 22.63], [-1.463, 7.093, 22.725]]}}], "notes_on_the_results": {"notes": ["the search could add or remove atoms at the chemical potentials given, as if from a reservoir, and the interface energy includes what that gained; had the two crystals been their only source, with pure elements left over, the same cells would give 3.02 J/m², or less if those elements reacted in turn"]}, "run_times": ["structure search with the learned potential PET-MAD (151 atoms): 472 s on 16 vCPUs (AMD EPYC).", "r²SCAN relaxation in our DFT code (151 atoms): 368 s on 16 vCPUs (Intel Xeon).", "r²SCAN single point in our DFT code (151 atoms): 794 s on 16 vCPUs (Intel Xeon)."]}